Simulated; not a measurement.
{"formula": "C8H12MnN10O2", "space_group": "Cc", "property": "relaxed structure and formation energy", "method": {"name": "r²SCAN+rVV10", "program": "dft", "known_error": "On molecular and organic crystals with hydrogen in our tests, none with a Hubbard U, it put 14 formation energies 0.1 eV per atom below their measured enthalpies, and made volumes 5% too small, on average. Its competing phases and elements may have used one too. Put on one zero, their energies agreed within 0.13 meV per atom in nine of ten, but about one magnetic run in fifty ended in another state."}, "notes": ["The hull is built from a list of measured and predicted phases of these elements, in the same method. Most of those were relaxed by a learned potential and then loosely by DFT, which in a few left the potential's cell as it was.", "In our tests the cohesive energies of 22 transition metals missed by 0.4 eV per atom on average, and a compound carries its elements' errors in proportion.", "The formation energy leaves out zero-point energy, which matters with so much hydrogen, and in our tests those of compounds rich in N–H bonds lay 0.06 to 0.19 eV per atom below their measured enthalpies.", "An organic compound can lie far above the hull and still keep, since its bonds change only over high barriers.", "The groups are judged by their atoms' distances, and leave out bonds to metals.", "A label such as C1 counts that element's sites, in the structure's order.", "The formation energy is relative to antiferromagnetic δ-Mn (lower in r²SCAN+rVV10 than its usual form), graphite, O₂ molecules, N₂ molecules and H₂ molecules.", "Our list of phases has no other structure of this formula, so none was compared.", "Without a U, the gap in r²SCAN+rVV10 of a compound with moments on an open d shell can be several times too narrow.", "r²SCAN+rVV10 can choose the wrong magnetic order, or give one to a crystal that really has none."], "caution": "Some of these results are doubtful; see the notes after them.", "structure": {"cell": {"a": 9.279, "b": 18.164, "c": 8.326, "beta": 114.25}, "sites": [["Mn", "4a", 0.0005, 0.1328, -0.0015], ["C", "4a", 0.0081, 0.0165, 0.6979], ["C", "4a", 0.0159, 0.442, 0.8331], ["C", "4a", 0.1566, 0.445, 0.7819], ["C", "4a", 0.2856, 0.4909, 0.913], ["C", "4a", 0.2929, 0.2326, 0.2844], ["C", "4a", 0.3386, 0.1778, 0.7339], ["C", "4a", 0.3508, 0.2274, 0.5959], ["C", "4a", 0.4854, 0.1809, 0.907], ["O", "4a", 0.2927, 0.4416, 0.3954], ["O", "4a", 0.3971, 0.2919, 0.6287], ["N", "4a", 0.0619, 0.0521, 0.2105], ["N", "4a", 0.0894, 0.0549, 0.8453], ["N", "4a", 0.1823, 0.0551, 0.3712], ["N", "4a", 0.1993, 0.0074, 0.951], ["N", "4a", 0.2079, 0.2069, 0.1216], ["N", "4a", 0.2255, 0.2573, 0.0126], ["N", "4a", 0.304, 0.1967, 0.4339], ["N", "4a", 0.3169, 0.3093, 0.1052], ["N", "4a", 0.3625, 0.2959, 0.2783], ["N", "4a", 0.3881, 0.4532, 0.0541], ["H", "4a", 0.0112, 0.2624, 0.4527], ["H", "4a", 0.0882, 0.3426, 0.3934], ["H", "4a", 0.0489, 0.4152, 0.9609], ["H", "4a", 0.1212, 0.4707, 0.6529], ["H", "4a", 0.2001, 0.3895, 0.7762], ["H", "4a", 0.2368, 0.1974, 0.7566], ["H", "4a", 0.2639, 0.1424, 0.4184], ["H", "4a", 0.3127, 0.1215, 0.6842], ["H", "4a", 0.3659, 0.3974, 0.0622], ["H", "4a", 0.4186, 0.0884, 0.2344], ["H", "4a", 0.4644, 0.1495, 1.0069], ["H", "4a", 0.4721, 0.0028, 0.3394]], "relaxed_in": "r²SCAN+rVV10", "before_relaxation": {"source": "a measured one from the Crystallography Open Database", "space_group": "Cc", "cell": {"a": 9.811, "b": 18.035, "c": 8.807, "beta": 117.44}, "sites": [["Mn", "4a", 0, 0.1307, 0], ["C", "4a", 0.006, 0.0186, 0.7], ["C", "4a", 0.0257, 0.4369, 0.8312], ["C", "4a", 0.1582, 0.4409, 0.7881], ["C", "4a", 0.2885, 0.4879, 0.9174], ["C", "4a", 0.2893, 0.2329, 0.2903], ["C", "4a", 0.3233, 0.187, 0.7214], ["C", "4a", 0.3409, 0.2325, 0.5905], ["C", "4a", 0.4742, 0.1741, 0.8816], ["O", "4a", 0.2989, 0.4466, 0.3948], ["O", "4a", 0.3937, 0.2956, 0.619], ["N", "4a", 0.0655, 0.0482, 0.2088], ["N", "4a", 0.0793, 0.0551, 0.8496], ["N", "4a", 0.1792, 0.0536, 0.3682], ["N", "4a", 0.1879, 0.0064, 0.9516], ["N", "4a", 0.2065, 0.2041, 0.1327], ["N", "4a", 0.2348, 0.2508, 0.0293], ["N", "4a", 0.2956, 0.1996, 0.4362], ["N", "4a", 0.3252, 0.3018, 0.1204], ["N", "4a", 0.3649, 0.2934, 0.2879], ["N", "4a", 0.3845, 0.4501, 0.0584], ["H", "4a", 0.0177, 0.2791, 0.4328], ["H", "4a", 0.0442, 0.3515, 0.3517], ["H", "4a", 0.0605, 0.4153, 0.9425], ["H", "4a", 0.1226, 0.462, 0.6748], ["H", "4a", 0.1956, 0.3912, 0.7867], ["H", "4a", 0.2523, 0.2117, 0.7532], ["H", "4a", 0.2682, 0.1538, 0.4276], ["H", "4a", 0.2791, 0.1394, 0.6717], ["H", "4a", 0.3693, 0.4032, 0.0607], ["H", "4a", 0.4451, 0.093, 0.2478], ["H", "4a", 0.4559, 0.1447, 0.9614], ["H", "4a", 0.4876, 0.014, 0.331]]}}, "values": {"formation_energy_eV_per_atom": -0.2, "energy_above_hull_meV_per_atom": 203, "cohesive_energy_eV_per_atom": 4.65, "band_gap_eV": 2.67, "gap_is_direct": true, "least_direct_gap_eV": 2.67, "density_g_per_cm3": 1.74, "volume_Å3_per_atom": 9.69, "magnetic_order": "antiferromagnetic", "kind_of_order_is_decided_in_this_method": true, "net_moment_μB_per_formula_unit": 0.0, "covalent_groups_of_non_metals_per_formula_unit": {"C4H6N5O": 2}, "dimensions_of_bonding": 3, "is_polar": true, "nearest_neighbours_Å": {"N–H": 1.04, "C–H": 1.09, "C–O": 1.24, "N–N": 1.29, "C–N": 1.33, "Mn–N": 2.18}, "neighbours": {"Mn": "4 N (2 at 2.18, 1 at 2.22 and 1 at 2.28 Å) and 2 O at 2.20 and 2.22 Å [MnN₄O₂ octahedron, angles 79 to 101°]", "C1 and C5": "3 N at 1.33 to 1.37 Å", "C2 and C8": "3 H at 1.09 Å and 1 C at 1.52 to 1.53 Å", "C3 and C6": "2 H at 1.09 to 1.10 Å (107 to 109° apart) and 2 C at 1.50 to 1.53 Å (C–C–C 110 to 112°)", "C4 and C7": "1 O at 1.24 Å, 1 N at 1.35 to 1.36 Å and 1 C at 1.50 Å", "O1 and O2": "1 C at 1.24 Å and 1 Mn at 2.20 to 2.22 Å (C–O–Mn 130 to 131°)", "N1, N2, N5 and N9": "1 C at 1.33 to 1.34 Å, 1 N at 1.35 Å (C–N–N 104 to 105°) and 1 Mn at 2.18 to 2.28 Å", "N3, N4, N6 and N8": "2 N at 1.29 to 1.35 Å (109 to 111° apart)", "N7 and N10": "1 H at 1.04 Å and 2 C at 1.35 to 1.37 Å (C–N–C 126°)", "H1, H2, H3, H4, H5, H6, H8, H10, H11 and H12": "1 C at 1.09 to 1.10 Å", "H7 and H9": "1 N at 1.04 Å, facing 1 N at 1.73 to 1.74 Å (N–H···N 169 to 174°)"}, "lowest_mixture_of_other_formulas": [{"formula": "C3H6N6", "space_group": "P2_1/c", "share_of_atoms": 0.682, "formation_energy_eV_per_atom": -0.23}, {"formula": "NH4CH2O2N", "space_group": "Ibam", "share_of_atoms": 0.111, "formation_energy_eV_per_atom": -0.731, "structure_is_from": "the Materials Project"}, {"formula": "C", "share_of_atoms": 0.096}, {"formula": "Mn3O4", "space_group": "I4_1/amd", "share_of_atoms": 0.071, "formation_energy_eV_per_atom": -2.125}, {"formula": "NH3", "space_group": "P2_13", "share_of_atoms": 0.04, "formation_energy_eV_per_atom": -0.365, "structure_is_from": "the Materials Project"}], "energy_above_that_mixture_meV_per_atom": 203}, "measured": ["Measured at an unlisted temperature: a = 9.811 Å, b = 18.035 Å, c = 8.807 Å and β = 117.44° (Liao et al., CrystEngComm, 2013; COD 7210106). The relaxed volume is 7.5% smaller. In the measured cell, the relaxed fractional coordinates put every atom but H within 0.25 Å of its measured place, and every H within 0.45 Å. A measured place of H is often rough, above all where it was found with X-rays, which hardly see H and put it too near the atom that it is bonded to. One C atom's nearest O in the measured crystal lies at 1.21 Å, and in the relaxed one those two lie 1.24 Å apart. Either the calculation or the measurement may be at fault, since published coordinates are often much less sure than the cell."], "notes_on_the_results": {"notes": ["DFT reaches this structure both by itself and after a learned potential has taken the relaxation's first steps. No distortion of lower symmetry was looked for, except any that an order of spins or orbitals brings, so the crystal may be unstable against one.", "Its volume ends 7% smaller than in the measured structure from which it began.", "The band gap is direct, at the zone-boundary point k = (0.5, 0.5, 0). The valence bands are as high at the zone-boundary point k = (0, 0, 0.5), to within 0.01 eV. Here k is in the reciprocal axes of the conventional cell."]}, "run_times": {"relaxation_and_ground_state": ["The learned potential PET-OMat, first guess at the structure, which DFT may not use (66 atoms): 58 s on 4 vCPUs (AMD EPYC).", "r²SCAN+rVV10 single point, 21 runs (spin-polarised): from 16 s (66 atoms, 12 k-points, light settings) to 1.8 min (66 atoms, 64 k-points) on 16 vCPUs (AMD EPYC), summing to 15 min.", "r²SCAN+rVV10 relaxation, 6 runs (66 atoms, spin-polarised): from 23 s (12 k-points, 2 steps) to 2.0 min (16 k-points, 13 steps) on 16 vCPUs (AMD EPYC), summing to 6.2 min.", "r²SCAN+rVV10 single point with band energies, 2 runs (66 atoms, 64 k-points, spin-polarised): 2.2 min (bands at 53 k-points) and 3.7 min (bands at 102 k-points) on 16 vCPUs (AMD EPYC).", "Together these used 7.2 vCPU-hours."]}}